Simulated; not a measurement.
{"formula": "FeBO3", "space_group": "R-3c", "property": "relaxed structure and ground state", "method": {"name": "PBEsol", "program": "dft", "in_general": "The crystal is relaxed with density functional theory in a plane-wave PAW code, using PBEsol, a GGA functional, with spin. DFT starts from a learned potential's guess (PET-MAD or PET-OMat) where that lies near the starting structure, and from the starting structure too where the guess goes far. A few collinear magnetic orders are tried wherever a moment survives, and the relaxation keeps the starting symmetry unless such an order lowers it. All this is at 0 K, for perfectly ordered crystals, without zero-point energy, spin–orbit coupling, a Hubbard U or long-range dispersion forces."}, "values": {"volume_Å3_per_atom": 8.8, "density_g_per_cm3": 4.33, "formation_energy_eV_per_atom": -1.817, "band_gap_eV": 0.68, "least_direct_gap_eV": 0.68, "magnetic_order": "antiferromagnetic", "net_spin_moment_μB_per_formula_unit": 0.0, "largest_atomic_spin_moment_μB": 3.62}, "structure": {"cell": {"a": 4.609, "c": 14.345}, "sites": [["Fe", "6b", 0, 0, 0], ["B", "6a", 0, 0, 0.25], ["O", "18e", 0.2998, 0, 0.25]], "relaxed_in": "PBEsol", "starting_structure": "a measured one from the Crystallography Open Database", "before_relaxation": {"space_group": "R-3c", "cell": {"a": 4.626, "c": 14.493}, "sites": [["Fe", "6b", 0, 0, 0], ["B", "6a", 0, 0, 0.25], ["O", "18e", 0.2981, 0, 0.25]]}}, "measured": ["Measured at an unlisted temperature: a = 4.626 Å and c = 14.493 Å (Diehl, Solid State Communications, 1975; COD 1511131). The relaxed volume is 1.8% smaller. In the measured cell, the relaxed fractional coordinates put every atom within 0.01 Å of its measured place."], "notes_on_the_results": {"notes": ["Relaxed FeBO₃: space group R-3c, 10 atoms in the primitive cell, 8.80 Å³ per atom, 4.33 g/cm³", "Neighbours: Fe has 6 O at 2.01 Å [FeO₆ octahedron]. B has 3 O at 1.38 Å. O has 1 B at 1.38 Å and 2 Fe at 2.01 Å. The shortest Fe–Fe distance is 3.58 Å.", "Formation energy: −1.817 eV per atom, from hcp Fe (space group P6_3/mmc, antiferromagnetic in PBEsol, unlike the real metal; PBEsol puts this form 37 meV per atom lower than bcc Fe), α-rhombohedral B (space group R-3m) and O₂ molecules.", "Magnetism: undecided, since the states that were compared may fill their orbitals differently. The results here are for the one that ends lowest, which is antiferromagnetic, with no net moment. Spins are opposed in all of the Fe–Fe pairs at 3.58 Å and in none at 4.61 Å. The spins form alternating (001) layers, 2.4 Å apart. The moments within atomic spheres, whose radii are about 0.4 of each atom's shortest bond and so grow with it, are Fe ±3.62 μB.", "This is the lowest state found from 11 collinear starts. On the structure relaxed from parallel spins, rougher runs with fewer k-points give the states these energies in meV per Fe, by the share of Fe–Fe pairs that are opposed: this order (all at 3.60 Å and none at 4.64 Å), −293; 2/3 at 3.60 Å and 2/3 at 4.64 Å, −211; half at 3.60 Å and 2/3 at 4.64 Å, −189; half at 3.60 Å and none at 4.64 Å, −174; parallel, 0. With each relaxed and with the full k-points, this state lies 305 meV per Fe below parallel spins. The list leaves out further states, from −144 up. In the list, the state at 0 is a metal.", "The starting symmetry leaves electrons in a partly filled degenerate level, so strains that split it were tried too, and led to this state. Parallel spins weren't found with it split alike, so the difference between the two isn't a coupling of spins alone, and isn't counted as one.", "Band gap (PBEsol): 0.68 eV, direct, at the zone-boundary point k = (0.5, 0, 0.5). Here k is in the reciprocal axes of the conventional cell."]}, "run_times": {"this_calculation": ["PBEsol single point, 16 runs: from 4 s (10 atoms, 200 k-points, light settings) to 60 s (10 atoms, 11×11×11 k-mesh, spin-polarised) on 4 vCPUs, summing to 3.5 min.", "PBEsol relaxation, 5 runs (10 atoms, spin-polarised): from 6 s (448 k-points, 6 steps) to 12 s (972 k-points, 4 steps) on 16 vCPUs (AMD EPYC), summing to 43 s.", "PBEsol relaxation, 2 runs (10 atoms): 5 s (675 k-points, 2 steps) and 7 s (448 k-points, 6 steps) on 4 vCPUs (Intel Xeon).", "PBEsol single point with band energies (10 atoms, 448 k-points, bands at 273 k-points, spin-polarised): 7 s on 16 vCPUs (AMD EPYC).", "PBEsol single point with band energies (10 atoms, 448 k-points, bands at 9 k-points, spin-polarised): 10 s on 4 vCPUs (Intel Xeon).", "Together these used 29 vCPU-minutes."]}}